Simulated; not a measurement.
{"formula": "Ba3YZn4", "space_group": "P4/mmm", "property": "orbital make-up of the electronic states", "method": {"name": "r²SCAN, with Löwdin's projections of the states", "program": "our DFT code", "known_error": "In our tests on 61 crystals, our DFT code and VASP agreed within 0.05 eV on a centre and 1 point on a share nine times in ten, but another choice of orbitals often changes a share by 10 to 60% of itself, and typically moves a centre by 0.1 eV, or by 0.3 for an early metal's d and 0.7 for a metal's p."}, "notes": ["Our DFT code projects the states on free atoms' orbitals, made orthogonal by Löwdin's method, and our own script averages over energy, so counts and shares are approximate.", "A shell's centre is the mean energy of the middle 80% of its filled states, over all its element's atoms, and its marks are the means around their 10% and 90% points. Its count includes its share of the bonds, so a formally empty shell has one too.", "In our tests against measurement (in arXiv:1505.05245 and arXiv:2007.11150), r²SCAN put the d states of Zn and Cd 1.6 to 3.2 eV too high.", "Energies are from the Fermi level, and states are counted down to −17 eV. A shell may have gaps between its marks, so its centre is a mean and needn't be a level. Weight in a distant band can pull a mark far out, and the centre too.", "Densities of states are of both spins, and are converged to about 5%, except beside narrow peaks and in dips. Those at the Fermi level are averaged over about 0.1 eV, so beside a steep edge they take in its tail.", "The rest of the states lies in shells that aren't named, such as most elements' outer s, or in no orbital, as between the atoms. Most metals' empty p shells aren't projected on, so their neighbours' counts and shares take in part of that weight.", "The empty d shell of Ba is projected on for the shares, and not for the counts.", "The d shells of Ba and Y are wide enough to take in part of the neighbours' states, so their weight in the filled states and at the Fermi level can be too high.", "These states are calculated without spin–orbit coupling, which would split Ba 5p."], "caution": "The crystal's structure or ground state is in some doubt; see the notes after the results.", "structure": {"cell": {"a": 3.905, "c": 15.957}, "sites": [["Ba", "1a", 0, 0, 0], ["Ba", "2g", 0, 0, 0.2651], ["Y", "1b", 0, 0, 0.5], ["Zn", "2h", 0.5, 0.5, 0.1296], ["Zn", "2h", 0.5, 0.5, 0.4123]], "relaxed_in": "r²SCAN", "starting_structure": "a guess, made by putting other elements into a known structure and scaling its cell"}, "values": {"filled_shells": {"Ba 5p": {"electrons_per_atom": 6.0, "centre_eV": -14.08, "lower_mark_eV": -14.5, "upper_mark_eV": -13.7}, "Y 4d": {"electrons_per_atom": 2.7, "centre_eV": -1.51, "lower_mark_eV": -4.7, "upper_mark_eV": -0.2}, "Zn 3d": {"electrons_per_atom": 10.0, "centre_eV": -7.21, "lower_mark_eV": -7.3, "upper_mark_eV": -7.0}}, "states_at_the_fermi_level_per_eV_per_atom": 0.62, "mean_states_per_eV_per_atom_in_ranges_from_the_fermi_level": {"−1.5 to 0 eV": 0.68, "−0.3 to 0 eV": 0.8, "0 to 0.3 eV": 0.67, "0 to 1.5 eV": 0.77}, "shares_at_the_fermi_level_percent": {"Ba 5d": 45, "Y 4d": 21, "Zn 3d": 1, "the rest": 33}, "states_at_the_fermi_level_per_eV_per_atom_of_its_element": {"Ba 5d": 0.75, "Y 4d": 1.05, "Zn 3d": 0.007}}, "ground_state": {"method": "r²SCAN", "program": "our DFT code", "energy_above_hull_meV_per_atom": 86, "magnetic_order": "none"}, "notes_on_the_results": {"notes": ["Within 1.5 eV of the Fermi level the density of states, per eV and atom and averaged over about 0.1 eV, is highest (1.04) at −0.50 eV. It stays above half of that from −1.13 to +1.43 eV. Within 1.5 eV of the Fermi level it is lowest (0.19) at the lower end of that range.", "The remaining notes are on the crystal's structure and ground state.", "The crystal's relaxation moved far from the starting structure."]}, "run_times": {"this_property": ["Our DFT code, r²SCAN single point with density of states, 2 runs (8 atoms, 243 k-points, 1,445-point k-mesh for the density of states): 17 s each on 16 vCPUs (AMD EPYC).", "Of these, the runs added for the analysis of the shells (methods run: r²SCAN) used 4.5 vCPU-minutes.", "Of these, the runs added for the analysis of the Fermi level (methods run: r²SCAN) used 4.5 vCPU-minutes.", "A calculation may also rest on runs that weren't added for it."]}}